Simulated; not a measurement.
{"formula": "ScRh3C", "space_group": "Pm-3m", "property": "Seebeck coefficient against doping and temperature", "of": {"carriers": "electrons"}, "method": {"name": "Boltzmann equation at a constant relaxation time, on HSE06's bands with spin–orbit coupling, as our own script fitted them to its levels and r²SCAN's", "program": "The DFT code and BoltzTraP2 26.3.1", "known_error": "In our tests on five undoped semimetals at 300 K, it had the wrong sign in two, and missed the measured coefficients by 8 to 79 μV/K, while it gave another, Fe₂VAl, a false gap of about 1 eV. In later tests with the DFT code on ScAs and WSi₂, whose bands overlap by over 1 eV, it had the right signs, and missed their small coefficients by up to 7 μV/K. Our only test on a doped crystal whose bands overlap by over 0.1 eV in r²SCAN was Cu₃SbSe₄, which is really a semiconductor, and there it missed measured coefficients by up to 370 μV/K."}, "notes": ["BoltzTraP2 interpolated the bands from 234 k-points that symmetry leaves distinct, and misses further points near the edges by about 1 meV.", "Each mass is that of one parabolic band with as many electrons and the same conductivity or Seebeck coefficient. Those are of the electrons alone, and count the undoped crystal's own among them.", "While one sign of carrier conducts, the coefficient depends on how the relaxation time changes with energy, and not on its length. The second set of values has scattering in proportion to the density of states, which in doped crystals missed measurements by more, nearly always falling short, and sometimes had the wrong sign. Among undoped semimetals it had the measured sign in CoSi, NbP, NbAs, TaAs and ScAs, but on r²SCAN's bands not in Fe₂VAl.", "Doping only moves the Fermi level in the static crystal's bands, which is crude at 10²¹ per cm³. Phonon drag and polarons are left out, and whether the crystal can be so doped or so heated isn't calculated."], "caution": "Some of these results are doubtful; see the notes after them.", "values": {"net_doping_per_cm3": [1e+18, 1e+19, 1e+20, 1e+21], "seebeck_coefficient_microvolt_per_K": {"300 K": [-4, -9, -48, -38], "600 K": [37, 31, -23, -74], "900 K": [61, 57, 20, -99]}, "seebeck_coefficient_with_scattering_by_density_of_states_microvolt_per_K": {"300 K": [90, 95, 108, -22], "600 K": [53, 55, 70, -30], "900 K": [35, 36, 42, -14]}, "conductivity_over_relaxation_time_1e18_per_ohm_m_s": {"300 K": [7.5, 7.5, 8.4, 40], "600 K": [12, 12, 12, 39], "900 K": [20, 20, 19, 39]}, "undoped_seebeck_coefficient_microvolt_per_K": {"300 K": -4, "600 K": 38, "900 K": 62}, "undoped_seebeck_coefficient_with_scattering_by_density_of_states_microvolt_per_K": {"300 K": 90, "600 K": 53, "900 K": 35}, "undoped_conductivity_over_relaxation_time_1e18_per_ohm_m_s": {"300 K": 7.5, "600 K": 12, "900 K": 20}, "undoped_carriers_of_each_sign_per_cm3": {"300 K": 5.9e+19, "600 K": 9.5e+19, "900 K": 1.8e+20}, "fermi_level_above_the_conduction_band_bottom_eV": {"300 K": [-0.01, -0.01, 0.02, 0.21], "600 K": [-0.04, -0.03, 0.0, 0.2], "900 K": [-0.04, -0.04, -0.01, 0.19]}, "conductivity_mass_in_electron_masses": {"300 K": [1.1, 1.1, 1.0, 0.71], "600 K": [0.88, 0.88, 0.86, 0.73], "900 K": [0.8, 0.8, 0.8, 0.76]}, "seebeck_mass_in_electron_masses": {"300 K": [2.5, 2.5, 2.4, 1.3], "600 K": [1.9, 1.9, 1.9, 1.4], "900 K": [1.7, 1.7, 1.6, 1.5]}, "highest_power_factor_over_relaxation_time_1e10_W_per_m_K2_s": {"300 K": 8.2, "600 K": 22, "900 K": 38}, "doping_at_that_power_factor_per_cm3": {"300 K": 5e+20, "600 K": 8e+20, "900 K": 1e+21}, "seebeck_coefficient_at_that_power_factor_microvolt_per_K": {"300 K": -62, "600 K": -82, "900 K": -99}, "overlap_of_these_bands_eV": 0.13}, "structure": {"cell": {"a": 4.069}, "sites": [["Sc", "1a", 0, 0, 0], ["Rh", "3c", 0, 0.5, 0.5], ["C", "1b", 0.5, 0.5, 0.5]], "relaxed_in": "r²SCAN", "starting_structure": "a calculated one from the Materials Project"}, "ground_state": {"method": "r²SCAN", "program": "dft", "energy_above_hull_meV_per_atom": 75, "magnetic_order": "none"}, "notes_on_the_results": {"notes": ["The bands are r²SCAN's, corrected by a fit to HSE06's own levels at 56 k-points. Near the edges the fit misses a point that is left out of it by about 17 meV, on average.", "The bands have an overlap of 0.13 eV, against an overlap of 0.28 eV in r²SCAN with spin–orbit coupling. A narrow gap or an overlap can change much with the method, and these results with it.", "Within 0.3 eV of their bottom, the conduction bands have minima at Γ (one valley, shared by 2 bands) and at R (one valley, 0.13 eV higher). Valleys with a barrier of under 15 meV between them count as one.", "If the real crystal has a gap, even HSE06 may leave it too narrow or closed, since the structure was relaxed without one, which can move the bonds that set it.", "The undoped crystal's own electrons and holes change the coefficient by 10 μV/K or more up to 10²⁰ per cm³ at 300 K, up to 10²⁰ at 600 K and up to 10²¹ at 900 K, and the second set's often at heavier doping and lower temperature too. Those values, of which some even have their sign reversed, hang on the overlap, and on giving electrons and holes the same relaxation time.", "The undoped values hang on the overlap, and the coefficient above all on the assumption that electrons and holes have the same relaxation time. At 300 K the two sets disagree even in its sign, so the bands alone don't settle it.", "The highest power factor is sought among the dopings of 10¹⁷ to 10²¹ per cm³ that give the coefficient the carriers' own sign, and leave the Fermi level within 0.5 eV of the overlap. At 900 K it is still rising at one of those limits. At 300, 600 and 900 K its coefficient is under 100 μV/K in size, so the carriers' own conduction of heat would leave a poor thermoelectric."]}, "run_times": {"this_property": ["r²SCAN+SOC single point with band energies, 5 runs (5 atoms, 686 k-points): from 9 s (bands at 11 k-points) to 16 s (bands at 35 k-points) on 4 vCPUs (AMD EPYC), summing to 64 s.", "r²SCAN+SOC single point with band energies, 2 runs (5 atoms, 686 k-points): 8 s (bands at 117 k-points) and 12 s (bands at 143 k-points) on 16 vCPUs (AMD EPYC).", "Gaussian-process model of a hybrid's correction to the bands, 4 runs: 1 to 2 s each on 4 vCPUs (AMD EPYC), summing to 7 s.", "HSE06+SOC single point with band energies, 3 runs (5 atoms, 5×5×5 k-mesh, light settings): from 51 s (bands at 18 k-points) to 56 s (bands at 14 k-points) on 16 vCPUs (AMD EPYC), summing to 2.6 min.", "BoltzTraP2, band interpolation and Boltzmann transport (5 atoms, 6 bands, 234 irreducible k-points): 24 s on 4 vCPUs (AMD EPYC).", "BoltzTraP2, band interpolation and search for valleys (5 atoms, 6 bands, 234 irreducible k-points): 22 s on 4 vCPUs (AMD EPYC).", "Together these used 56 vCPU-minutes."]}}